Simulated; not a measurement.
{"formula": "PtS2", "space_group": "P2_1/c", "property": "band gap", "method": {"name": "HSE06, without phonons or spin–orbit coupling, but for the values that name the coupling", "program": "dft", "known_error": "In our tests on nine compounds of Pd, Pt or Ir without moments, none an oxide, fluoride or chloride, HSE06 missed the measured gap by 0.3 eV on average, either way."}, "notes": ["HSE06's band edges were sought on its k-mesh, at points where the ground state's bands lie at or near their edges, and where its own levels pointed to a narrower gap. So a place that symmetry doesn't fix is usually taken from those bands, and is only rough.", "The change that spin–orbit coupling makes to the gap is from HSE06 made self-consistent with it.", "Coordinates of k are in the reciprocal axes of the conventional cell."], "values": {"band_gap_eV": 2.4, "gap_type": "indirect", "valence_top_at": "zone-boundary point k = (0.5, 0.5, 0)", "conduction_bottom_at": "near k = (0.26, 0.3, 0.41)", "least_direct_gap_eV": 2.5, "least_direct_gap_at": "zone-boundary point k = (0.5, 0.5, 0)", "band_gap_with_spin_orbit_eV": 2.37, "least_direct_gap_with_spin_orbit_eV": 2.45}, "measured": ["Measured on PtS2 (P-3m1): band gap 0.95 eV.", "Measured on PtS2 (P-3m1): band gap 0.7 eV (powder, quoted from Hulliger)."], "structure": {"cell": {"a": 3.998, "b": 5.418, "c": 5.529, "beta": 102.62}, "sites": [["Pt", "2a", 0, 0, 0], ["S", "4e", 0.1643, 0.1062, 0.639]], "relaxed_in": "r²SCAN+rVV10", "starting_structure": "a calculated one from the Alexandria database"}, "ground_state": {"method": "r²SCAN+rVV10", "program": "dft", "energy_above_hull_meV_per_atom": 65, "band_gap_eV": 1.64, "band_gap_with_spin_orbit_eV": 1.61, "magnetic_order": "none"}, "notes_on_the_results": {"notes": ["The remaining notes are on the crystal's structure and ground state.", "The crystal lies 65 meV per atom above another structure of this formula, a measured one (COD 1541044) in space group P-3m1."]}, "run_times": {"this_property": ["HSE06 single point with band energies, 2 runs (6 atoms): 8 s (36 k-points, bands at 2 k-points) and 11 s (84 k-points, bands at 11 k-points) on 16 vCPUs (AMD EPYC).", "HSE06+SOC single point with band energies (6 atoms, 36 k-points, bands at 2 k-points): 39 s on 16 vCPUs (AMD EPYC).", "Together these used 15 vCPU-minutes."]}}